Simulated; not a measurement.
{"formula": "PtGeTe", "space_group": "P2_13", "property": "effective masses", "method": {"name": "r²SCAN without spin–orbit coupling or phonons, as the bare bands' conductivity masses, averaged over each edge's carriers at 300 K", "program": "The DFT code and BoltzTraP2 26.3.1", "known_error": "In our tests against HSE06 with spin–orbit coupling, r²SCAN's mean masses were 8% off for the electrons of 12 semiconductors and 13% off for the holes of nine, which were mostly too light."}, "notes": ["The distance to the next band is the least at one k-point, among the states within 0.1 eV of the edge.", "Coordinates of k are in the reciprocal axes of the conventional cell."], "caution": "The crystal's structure or ground state is in some doubt; see the notes after the results.", "structure": {"cell": {"a": 6.296}, "sites": [["Pt", "4a", 0.0145, 0.0145, 0.0145], ["Ge", "4a", 0.6214, 0.6214, 0.6214], ["Te", "4a", 0.3768, 0.3768, 0.3768]], "relaxed_in": "r²SCAN", "starting_structure": "a calculated one from the Materials Project"}, "values": {"electron_mass_mₑ": 0.82, "electron_density_of_states_mass_mₑ": 2.8, "effective_density_of_conduction_states_at_300_K_per_cm3": 1.2e+20, "conduction_bottom_at": "near k = (0.06, 0, 0)", "distance_to_the_next_conduction_band_eV": 0.0, "hole_mass_mₑ": 0.22, "hole_density_of_states_mass_mₑ": 1.3, "effective_density_of_valence_states_at_300_K_per_cm3": 3.9e+19, "valence_top_at": "near k = (0.36, 0, 0.33)", "distance_to_the_next_valence_band_eV": 0.52}, "ground_state": {"method": "r²SCAN", "program": "dft", "energy_above_hull_meV_per_atom": 29, "magnetic_order": "none"}, "notes_on_the_results": {"notes": ["The remaining notes are on the crystal's structure and ground state.", "The crystal lies 29 meV per atom above another structure of this formula, one built by analogy with a form of PtSiTe, in space group Pbca.", "Without spin–orbit coupling, a narrow gap in r²SCAN of a compound of Sb, Te, Hg or Tl can be too wide as well as too narrow."]}, "run_times": {"this_property": ["r²SCAN single point with band energies, 2 runs (12 atoms, 5×5×5 k-mesh): 13 s (bands at 1 k-point) and 26 s (bands at 22 k-points) on 4 vCPUs (Intel Xeon).", "r²SCAN single point with band energies, 5 runs (12 atoms, 5×5×5 k-mesh): from 14 s (bands at 133 k-points) to 66 s (bands at 320 k-points) on 16 vCPUs, summing to 3.2 min.", "BoltzTraP2, band interpolation and Boltzmann transport (12 atoms, 6 bands, 607 irreducible k-points): 13 s on 4 vCPUs (Intel Xeon).", "Together these used 55 vCPU-minutes."]}}